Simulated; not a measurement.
{"formula": "Ba5La3Ga4O16", "space_group": "P1", "property": "electric field gradients and quadrupole couplings", "method": {"name": "r²SCAN", "program": "dft", "known_error": "In our tests on 74 crystals, none a known magnet or with a U, 83 quadrupole couplings lay typically 10% from the measured ones, but small ones can be far off, and in four salts with nearly degenerate d orbitals Fe's Mössbauer splittings were mostly 1.6 to 3 times too large."}, "notes": ["The gradients are for atoms at rest. Vzz is the tensor's principal value of largest size. A coupling is the size of eQVzz/h, for the isotope's tabulated quadrupole moment Q (Stone, IAEA, INDC(NDS)-0833, 2021). A site's number counts its element's sites in the structure's order.", "The gradients are those of the magnetic state, whose order, uneven filling of the orbitals or slight distortion can give a site a gradient or an asymmetry that the structure's symmetry forbids. Where it makes a site's atoms differ, the largest is given. An NQR line leaves out the hyperfine field of that order, which would split it.", "The remaining notes are on the crystal's structure and ground state.", "Without a U, r²SCAN can turn an insulating oxide or halide with moments into a metal.", "r²SCAN can give a metal moments that are too large, or that the real one lacks, and can choose the wrong order."], "caution": "Some of these results are doubtful; see the notes after them.", "structure": {"cell": {"a": 5.948, "b": 7.382, "c": 10.101, "alpha": 89.68, "beta": 89.59, "gamma": 89.6}, "sites": [["Ba", "1a", 0, 0, 0], ["Ba", "1a", 0.007, 0.1579, 0.3802], ["Ba", "1a", 0.4775, 0.8269, 0.4903], ["Ba", "1a", 0.5029, 0.3317, 0.1563], ["Ba", "1a", 0.9758, 0.5003, 0.6527], ["La", "1a", 0.4692, 0.6647, 0.8718], ["La", "1a", 0.5058, 0.1669, 0.7784], ["La", "1a", 0.9761, 0.6561, 0.272], ["Ga", "1a", 0.0011, 0.4505, 0.9864], ["Ga", "1a", 0.4775, 0.3929, 0.4939], ["Ga", "1a", 0.5031, 0.8721, 0.1542], ["Ga", "1a", 0.9745, 0.942, 0.6688], ["O", "1a", 0.1264, 0.6704, 0.0291], ["O", "1a", 0.2342, 0.3604, 0.8805], ["O", "1a", 0.2496, 0.9009, 0.2547], ["O", "1a", 0.2405, 0.9055, 0.7572], ["O", "1a", 0.2494, 0.4861, 0.3894], ["O", "1a", 0.394, 0.1622, 0.5385], ["O", "1a", 0.4845, 0.518, 0.6529], ["O", "1a", 0.4862, 0.0189, 1.0045], ["O", "1a", 0.6261, 0.6533, 0.1018], ["O", "1a", 0.7393, 0.9441, 0.259], ["O", "1a", 0.7415, 0.4025, 0.8942], ["O", "1a", 0.7303, 0.4528, 0.399], ["O", "1a", 0.7481, 0.8549, 0.7786], ["O", "1a", 0.8634, 0.172, 0.6406], ["O", "1a", 0.9785, 0.8152, 0.511], ["O", "1a", 0.9881, 0.3281, 0.1459]], "relaxed_in": "r²SCAN", "starting_structure": "a calculated one from the Materials Project"}, "values": {"sites": {"Ba1": {"Vzz_1e21_V_per_m2": -10.4, "asymmetry": 0.72, "isotope": "137Ba", "quadrupole_coupling_size_MHz": 59.6, "highest_NQR_line_MHz": 32.3}, "Ba2": {"Vzz_1e21_V_per_m2": 10.1, "asymmetry": 0.64, "isotope": "137Ba", "quadrupole_coupling_size_MHz": 57.5, "highest_NQR_line_MHz": 30.7}, "Ba3": {"Vzz_1e21_V_per_m2": -9.03, "asymmetry": 0.28, "isotope": "137Ba", "quadrupole_coupling_size_MHz": 51.5, "highest_NQR_line_MHz": 26.1}, "Ba4": {"Vzz_1e21_V_per_m2": -11.8, "asymmetry": 0.84, "isotope": "137Ba", "quadrupole_coupling_size_MHz": 67.1, "highest_NQR_line_MHz": 37.3}, "Ba5": {"Vzz_1e21_V_per_m2": -14.1, "asymmetry": 0.68, "isotope": "137Ba", "quadrupole_coupling_size_MHz": 80.2, "highest_NQR_line_MHz": 43.1}, "La1": {"Vzz_1e21_V_per_m2": -8.15, "asymmetry": 0.85, "isotope": "139La", "quadrupole_coupling_size_MHz": 40.6, "highest_NQR_line_MHz": 8.02}, "La2": {"Vzz_1e21_V_per_m2": 10.3, "asymmetry": 0.82, "isotope": "139La", "quadrupole_coupling_size_MHz": 51.4, "highest_NQR_line_MHz": 10.2}, "La3": {"Vzz_1e21_V_per_m2": 10.8, "asymmetry": 0.94, "isotope": "139La", "quadrupole_coupling_size_MHz": 53.8, "highest_NQR_line_MHz": 10.4}, "Ga1": {"Vzz_1e21_V_per_m2": 5.54, "asymmetry": 0.61, "Vzz_axis": "at 64° to its shortest bond (to O)", "isotope": "69Ga", "quadrupole_coupling_size_MHz": 22.9, "highest_NQR_line_MHz": 12.1}, "Ga2": {"Vzz_1e21_V_per_m2": -4.61, "asymmetry": 0.6, "Vzz_axis": "at 28° to its shortest bond (to O)", "isotope": "69Ga", "quadrupole_coupling_size_MHz": 19.0, "highest_NQR_line_MHz": 10.1}, "Ga3": {"Vzz_1e21_V_per_m2": -4.76, "asymmetry": 0.95, "Vzz_axis": "at 17° to its shortest bond (to O)", "isotope": "69Ga", "quadrupole_coupling_size_MHz": 19.7, "highest_NQR_line_MHz": 11.2}, "Ga4": {"Vzz_1e21_V_per_m2": 3.56, "asymmetry": 0.79, "Vzz_axis": "at 58° to its shortest bond (to O)", "isotope": "69Ga", "quadrupole_coupling_size_MHz": 14.7, "highest_NQR_line_MHz": 8.09}, "O1": {"Vzz_1e21_V_per_m2": 5.24, "asymmetry": 0.27, "isotope": "17O", "quadrupole_coupling_size_MHz": 3.25, "highest_NQR_line_MHz": 0.96}, "O2": {"Vzz_1e21_V_per_m2": 3.97, "asymmetry": 0.23, "isotope": "17O", "quadrupole_coupling_size_MHz": 2.46, "highest_NQR_line_MHz": 0.729}, "O3": {"Vzz_1e21_V_per_m2": 5.02, "asymmetry": 0.21, "isotope": "17O", "quadrupole_coupling_size_MHz": 3.11, "highest_NQR_line_MHz": 0.924}, "O4": {"Vzz_1e21_V_per_m2": 5.37, "asymmetry": 0.25, "isotope": "17O", "quadrupole_coupling_size_MHz": 3.32, "highest_NQR_line_MHz": 0.985}, "O5": {"Vzz_1e21_V_per_m2": 4.2, "asymmetry": 0.3, "isotope": "17O", "quadrupole_coupling_size_MHz": 2.6, "highest_NQR_line_MHz": 0.766}, "O6": {"Vzz_1e21_V_per_m2": 4.53, "asymmetry": 0.62, "isotope": "17O", "quadrupole_coupling_size_MHz": 2.81, "highest_NQR_line_MHz": 0.79}, "O7": {"Vzz_1e21_V_per_m2": 4.87, "asymmetry": 0.2, "isotope": "17O", "quadrupole_coupling_size_MHz": 3.01, "highest_NQR_line_MHz": 0.897}, "O8": {"Vzz_1e21_V_per_m2": 4.85, "asymmetry": 0.3, "isotope": "17O", "quadrupole_coupling_size_MHz": 3.0, "highest_NQR_line_MHz": 0.885}, "O9": {"Vzz_1e21_V_per_m2": 5.35, "asymmetry": 0.39, "isotope": "17O", "quadrupole_coupling_size_MHz": 3.31, "highest_NQR_line_MHz": 0.966}, "O10": {"Vzz_1e21_V_per_m2": 4.22, "asymmetry": 0.29, "isotope": "17O", "quadrupole_coupling_size_MHz": 2.61, "highest_NQR_line_MHz": 0.77}, "O11": {"Vzz_1e21_V_per_m2": 5.15, "asymmetry": 0.1, "isotope": "17O", "quadrupole_coupling_size_MHz": 3.19, "highest_NQR_line_MHz": 0.954}, "O12": {"Vzz_1e21_V_per_m2": 5.18, "asymmetry": 0.22, "isotope": "17O", "quadrupole_coupling_size_MHz": 3.21, "highest_NQR_line_MHz": 0.954}, "O13": {"Vzz_1e21_V_per_m2": 3.83, "asymmetry": 0.09, "isotope": "17O", "quadrupole_coupling_size_MHz": 2.37, "highest_NQR_line_MHz": 0.711}, "O14": {"Vzz_1e21_V_per_m2": -4.58, "asymmetry": 0.83, "isotope": "17O", "quadrupole_coupling_size_MHz": 2.84, "highest_NQR_line_MHz": 0.771}, "O15": {"Vzz_1e21_V_per_m2": 5.44, "asymmetry": 0.35, "isotope": "17O", "quadrupole_coupling_size_MHz": 3.37, "highest_NQR_line_MHz": 0.987}, "O16": {"Vzz_1e21_V_per_m2": 4.27, "asymmetry": 0.22, "isotope": "17O", "quadrupole_coupling_size_MHz": 2.64, "highest_NQR_line_MHz": 0.785}}}, "ground_state": {"method": "r²SCAN", "program": "dft", "energy_above_hull_meV_per_atom": 38, "magnetic_order": "ferromagnetic", "kind_of_order_is_decided_in_this_method": false}, "notes_on_the_results": {"notes": ["By Löwdin's projections, Ga1's p orbital along the axis of Vzz holds 0.45 electrons, and the two across it 0.48 each on average; Ga2's p orbital along the axis of Vzz holds 0.49 electrons, and the two across it 0.47 each on average; Ga3's p orbital along the axis of Vzz holds 0.49 electrons, and the two across it 0.47 each on average. These counts move charge from anions to cations, so they compare only between sites with like neighbours, and to about 0.03 electron. In our tests an imbalance of under 0.2 electron followed the gradient poorly.", "At Ba1, Ba2, Ba3, Ba4, Ba5, La1, La2, La3, O1, O2, O3, O4, O5, O6, O7, O8, O9, O10, O11, O12, O13, O14, O15 and O16, a coarser mesh of k-points may change the gradient by up to a quarter, or by 0.04 × 10²¹ V/m² where it is small.", "Where the asymmetry is near 1, Vzz's sign and axis say little.", "The remaining notes are on the crystal's structure and ground state.", "The magnetic order is undecided, since a rougher run with opposed spins, which are slight within the atomic spheres, ended near or below parallel spins and wasn't followed up.", "The ground state's Fermi level lies about 0.1 eV below a gap of about 4.7 eV, with 1 hole between them for every 28 atoms. A functional without exact exchange, or a high symmetry, can spread out a carrier that the real crystal traps."]}, "run_times": {"this_property": ["r²SCAN single point with electric field gradients, 2 runs (28 atoms, spin-polarised): 4.2 min (120 k-points) and 5.5 min (240 k-points) on 16 vCPUs (AMD EPYC).", "r²SCAN single point (28 atoms, 216 k-points, spin-polarised): 5.6 min on 16 vCPUs (AMD EPYC).", "Together these used 4.1 vCPU-hours."]}}